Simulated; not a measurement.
{"formula": "HgCd2O3", "space_group": "R-3m", "property": "surface energy and band edges", "of": {"face": "(1 0 -1 1)", "termination": "half a plane of O, with Cd at 0.84 Å beneath it as cut"}, "method": {"name": "r²SCAN on a slab, with HSE06 for the band edges that are marked so", "program": "dft", "known_error": "In our tests on ten faces, ionisation energies were on average 0.4 eV off in HSE06 and 0.8 in r²SCAN, and up to 1.1 and 1.7 too low (MgO), and seven faces' affinities 0.3 and 0.4 eV off on average, and up to 0.9 and 1.2; the surface energy is untested."}, "notes": ["The cut leaves half of one plane on each side, and a face that ends in a whole plane can have very different values.", "The cut breaks 16.3 Cd–O (2.30 to 2.38 Å) bonds per nm², for the two new faces together.", "The slab is bare and stoichiometric. A learned potential (PET-OMat) chose its cut and starting positions, from which r²SCAN relaxed it, with its middle held. A reconstruction may have been missed.", "The values leave out spin–orbit coupling.", "The remaining notes are on the crystal's structure and ground state.", "The gap of an oxide of Zn, Cd, In or tetravalent Sn in r²SCAN is often half the real one."], "caution": "Some of these results are doubtful; see the notes after them.", "values": {"surface_energy_J_per_m2": 0.75, "ionisation_energy_eV": 5.65, "electron_affinity_eV": 5.23, "ionisation_energy_hse06_eV": 6.27, "electron_affinity_hse06_eV": 4.95, "gap_at_face_eV": 0.43, "tensile_surface_stress_averaged_over_directions_N_per_m": 0.2, "outer_atoms_move_out_from_slab_middle_A": {"O": -0.31}}, "structure": {"cell": {"a": 3.42, "c": 26.827}, "sites": [["Hg", "3a", 0, 0, 0], ["Cd", "6c", 0, 0, 0.2161], ["O", "3b", 0, 0, 0.5], ["O", "6c", 0, 0, 0.0736]], "relaxed_in": "r²SCAN", "starting_structure": "a calculated one from the Alexandria database", "slab": {"atoms": 84, "thickness_A": 20.6, "surface_cell": {"a": 6.84, "b": 9.16, "gamma": 100.8}}}, "ground_state": {"method": "r²SCAN", "program": "dft", "energy_above_hull_meV_per_atom": 7, "magnetic_order": "none"}, "notes_on_the_results": {"notes": ["Relaxing moves O atoms by up to 1.1 Å, so the values are of a face that has rearranged, and may no longer end as it was cut."]}, "run_times": {"this_property": ["The learned potential PET-OMat, first guess at the structure, which DFT may not use (6 atoms): 8 s on 4 vCPUs (AMD EPYC).", "The learned potential PET-OMat, screening and relaxations of candidate slabs, 3 runs (at most 128 atoms): from 79 s (1 face) to 3.1 min (13 faces) on 16 vCPUs (AMD EPYC), summing to 6.2 min.", "r²SCAN relaxation in a fixed cell, 6 runs (cell with vacuum): from 25 s (30 atoms, 21 k-points, 4 steps) to 1.7 min (84 atoms, 12 k-points, 6 steps) on 16 vCPUs, summing to 4.5 min.", "r²SCAN single point, 6 runs: from 15 s (6 atoms, 432 k-points) to 32 s (30 atoms, 27 k-points, cell with vacuum) on 4 vCPUs, summing to 2.3 min.", "r²SCAN single point, 6 runs (cell with vacuum): from 19 s (60 atoms, 6 k-points) to 72 s (84 atoms, 20 k-points) on 16 vCPUs (AMD EPYC), summing to 3.3 min.", "r²SCAN single point with band energies, 3 runs (cell with vacuum): from 39 s (42 atoms, 27 k-points, bands at 23 k-points) to 2.5 min (84 atoms, 20 k-points, bands at 17 k-points) on 16 vCPUs (AMD EPYC), summing to 4.0 min.", "r²SCAN single point with band energies, 2 runs (6 atoms, bands at 1 k-point): 6 s (169 k-points) and 8 s (432 k-points) on 4 vCPUs (AMD EPYC).", "HSE06 single point with band energies, 2 runs (6 atoms, 169 k-points): 15 s (bands at 1 k-point) and 19 s (bands at 3 k-points) on 16 vCPUs (AMD EPYC).", "HSE06 single point, 2 runs (30 atoms, 10 k-points, cell with vacuum): 7.0 to 8.2 min each on 16 vCPUs (AMD EPYC).", "HSE06 single point (60 atoms, 6 k-points, cell with vacuum): 28 min on 32 vCPUs (AMD EPYC).", "Together these used 24 vCPU-hours.", "These runs were for 3 cuts of its faces together."]}}